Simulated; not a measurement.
{"reaction": "MgCl(OtBu) → MgCl + OtBu", "what": "Loss of OtBu from (tert-butoxo)chloromagnesium as a radical, in the gas", "ligands": {"OtBu": "tert-butoxo"}, "about": "Each species is calculated as one uncharged molecule in vacuum, in its lowest form found, whatever its form in a real solid, liquid or vapour. Molecules are chosen to fill series, and some have never been made.", "series": ["Loss of OtBu from MCl(OtBu) as a radical, in the gas", "Loss of X from MgClX as a radical, in the gas", "Loss of OtBu from Mg(OtBu)Z as a radical, in the gas"], "method": {"program": "The DFT code, in Gaussian basis sets, with all electrons and scalar relativity (X2C).", "structures": "Shapes, conformers and spins were searched with the learned potential OrbMol-v2. The lowest few of each spin were then relaxed in PBE0-D3(BJ), which also gave the harmonic vibrations. That used x2c-TZVPPall on C and H, and the energies' basis on other atoms.", "energies": "Single points on those structures, each with a search for lower electronic states, in x2c-TZVPPall (quadruple zeta from K on) with added diffuse functions, and with no counterpoise correction. Open shells are unrestricted, and so is a singlet where that lowers it. Each species has the spin that is lowest in ωB97M-V, which is the main method. ωB97M(2) is a double hybrid.", "CCSD(T)": "On restricted Hartree–Fock orbitals, in x2c-TZVPPall, plus MP2's change on going to x2c-QZVPPall with added diffuse functions. Hf to Hg instead have cc-pwCVTZ-PP and cc-pwCVQZ-PP, with core potentials. The valence is correlated, with any shells just under it, and the rest is frozen. It isn't extrapolated to a complete basis.", "thermal_terms": "An ideal gas at 1 bar, of rigid rotors with PBE0-D3(BJ)'s unscaled harmonic vibrations. The entropy of modes under about 100 cm⁻¹ is damped by Grimme's formula. Only one conformer counts, so entropies and free energies of floppy molecules are rough. All the methods share these terms, and the spin–orbit shift.", "charges_and_bond_orders": "Intrinsic charges and spin populations come from the DFT code's own form of intrinsic atomic orbitals, and bond orders are Wiberg–Mayer indices in similar orbitals.", "spin_orbit_coupling": "Only degenerate radicals' first-order lowering is counted, from their PBE0 orbitals, or for a free atom from the DFT code's built-in PBE atom."}, "check_against_measurements": "This reaction counts as unchecked, as the check had too few cases like it. On 36 measured main-group bond enthalpies (nearly all to H, halogens or alkyls, and none of them to Ga or In), ωB97M-V is off by a mean of 10 kJ/mol (3.1%), and passes the marks that were set beforehand.", "check_of_the_search": "Of 139 random reactions that were searched again, with 2.5 times the effort and other random starts, 0 of 263 species and 2 of 32 saddles came out over 4 kJ/mol lower. The largest fall in a barrier was 41 kJ/mol (13%). The reaction enthalpies moved by a mean of 0.1 kJ/mol (0.04%). That leaves out 1 whose repeat hadn't ended.", "products_less_reactants": {"enthalpy_at_298_K_kJ_per_mol": {"ωB97M-V": 401.1, "PBE0-D3(BJ)": 372.2, "r²SCAN-D4": 373.7, "ωB97M(2)": 389.6, "CCSD(T)": 410.3}, "agreement": "The 5 values agree on its sign. They span 38 kJ/mol, or 9% of ωB97M-V's.", "its_parts_kJ_per_mol": {"ωB97M-V electronic energy": 409.3, "spin–orbit shift": -0.8, "PBE0-D3(BJ) zero-point energy": -8.5, "heating to 298 K": 1.1}, "PBE0-D3(BJ)_entropy_at_298_K_J_per_mol_K": 160, "ωB97M-V_Gibbs_energy_at_1_bar_kJ_per_mol": {"298 K": 353, "500 K": 319, "700 K": 284}, "D3(BJ)_dispersion's_part_of_PBE0's_value_kJ_per_mol": 5.9}, "the_broken_bond_in_PBE0-D3(BJ)": {"ligand": "OtBu", "distances_Å": {"Mg–O": 1.751}, "bond_order": 0.31, "relaxed_force_constant_N_per_m": 378, "ligand's_intrinsic_charge_e": -0.88, "ligand's_Bader_charge_e": -0.88, "electronic_energy_to_part_the_unrelaxed_fragments_kJ_per_mol": 385, "their_relaxation_afterwards_kJ_per_mol": {"the rest": -1, "the ligand": -6}}, "ceilings_on_the_rate": {"method": "A rough ceiling, as no path was searched: the equilibrium constant, times the rate at which the two products would rejoin if every collision of hard spheres 5 Å across did so, and at most kT/h. A barrier to rejoining, a change of spin or the need to line up makes the real rate lower, perhaps by powers of ten. It's the forward rate alone, in the high-pressure limit, so a small molecule at a reactor's pressure can be far slower, and a surface far faster. The rates aren't checked against measurements, and an error of 10 kJ/mol changes one 8-fold at 300 °C. The methods share their entropies, whose error can be tenfold too, and isn't in the spread.", "200 °C": {"log10_of_the_rate_per_s": {"ωB97M-V": -25.9, "PBE0-D3(BJ)": -22.7, "r²SCAN-D4": -22.8, "ωB97M(2)": -24.6, "CCSD(T)": -26.9}, "spread_across_methods_in_powers_of_ten": 4.2, "in_ωB97M-V": {"set_by": "the products' parting", "ΔH_kJ_per_mol": 400, "log10_of_the_prefactor_of_exp(−ΔH/RT)_per_s": 18.3}}, "300 °C": {"log10_of_the_rate_per_s": {"ωB97M-V": -18.1, "PBE0-D3(BJ)": -15.5, "r²SCAN-D4": -15.6, "ωB97M(2)": -17.1, "CCSD(T)": -19.0}, "spread_across_methods_in_powers_of_ten": 3.5, "in_ωB97M-V": {"set_by": "the products' parting", "ΔH_kJ_per_mol": 399, "log10_of_the_prefactor_of_exp(−ΔH/RT)_per_s": 18.3}}, "400 °C": {"log10_of_the_rate_per_s": {"ωB97M-V": -12.7, "PBE0-D3(BJ)": -10.4, "r²SCAN-D4": -10.5, "ωB97M(2)": -11.8, "CCSD(T)": -13.4}, "spread_across_methods_in_powers_of_ten": 3.0, "in_ωB97M-V": {"set_by": "the products' parting", "ΔH_kJ_per_mol": 399, "log10_of_the_prefactor_of_exp(−ΔH/RT)_per_s": 18.3}}}, "species": [{"species": "MgCl(OtBu)", "name": "(tert-butoxo)chloromagnesium", "formula": "C4H9ClMgO", "spin": "singlet", "starts_relaxed": {"by the learned potential": 32, "by DFT, until clearly higher": 1}, "in_PBE0-D3(BJ)": {"bonds_to_the_centre": [{"ligand": "Cl", "count": 1, "distances_Å": {"Mg–Cl": 2.176}, "bond_order": 0.39, "relaxed_force_constant_N_per_m": 204, "ligand's_intrinsic_charge_e": -0.8}, {"ligand": "OtBu", "count": 1, "distances_Å": {"Mg–O": 1.751}, "bond_order": 0.31, "relaxed_force_constant_N_per_m": 378, "ligand's_intrinsic_charge_e": -0.88}], "angles_degrees": {"Cl–Mg–O": [180]}, "centre's_charge_e": {"intrinsic": 1.68, "Bader": 1.73}, "dipole_moment_D": 1.74, "highest_filled_level_eV": -7.43, "orbital_gap_eV": 6.01, "zero_point_energy_kJ_per_mol": 332.4, "entropy_at_298_K_J_per_mol_K": 396, "strongest_harmonic_infrared_bands_[cm⁻¹,km/mol]": [[123, 113], [1119, 115], [1276, 344], [3039, 63], [3126, 179]], "atoms_Å": "Mg 0.000 0.000 0.000; Cl -1.429 1.156 -1.164; C 3.411 -0.969 1.659; C 2.060 -1.677 1.676; C 1.556 -1.799 3.111; C 2.192 -3.063 1.053; O 1.148 -0.932 0.937; H 4.161 -1.521 2.230; H 3.316 0.029 2.092; H 3.767 -0.867 0.632; H 0.582 -2.292 3.126; H 1.446 -0.807 3.555; H 2.244 -2.379 3.730; H 1.223 -3.567 1.051; H 2.901 -3.685 1.604; H 2.538 -2.978 0.021"}}, {"species": "MgCl", "name": "magnesium monochloride", "formula": "ClMg", "spin": "doublet", "⟨S²⟩_in_ωB97M-V": 0.751, "starts_relaxed": {"by the learned potential": 8, "by DFT, until clearly higher": 1}, "in_PBE0-D3(BJ)": {"bonds_to_the_centre": [{"ligand": "Cl", "count": 1, "distances_Å": {"Mg–Cl": 2.211}, "bond_order": 0.33, "relaxed_force_constant_N_per_m": 173, "ligand's_intrinsic_charge_e": -0.87}], "centre's_charge_e": {"intrinsic": 0.87, "Bader": 0.87}, "centre's_intrinsic_spin_population": 0.88, "dipole_moment_D": 3.41, "highest_filled_level_eV": -5.79, "orbital_gap_eV": 2.95, "zero_point_energy_kJ_per_mol": 2.7, "entropy_at_298_K_J_per_mol_K": 234, "strongest_harmonic_infrared_bands_[cm⁻¹,km/mol]": [[452, 73]], "atoms_Å": "Mg 0.000 0.000 0.000; Cl 0.024 0.766 2.074"}}, {"species": "OtBu", "name": "tert-butoxyl radical", "formula": "C4H9O", "smiles": "CC(C)(C)[O]", "spin": "doublet", "⟨S²⟩_in_ωB97M-V": 0.754}], "run_times": ["search over shapes, conformers and spins, with the learned potential OrbMol-v2, 3 runs (2 to 16 atoms): 17 to 56 s each on 4 vCPUs (AMD EPYC, Intel Xeon).", "PBE0-D3(BJ) relaxations and vibrations, in the DFT code (16 atoms): 106 s on 8 vCPUs (AMD EPYC).", "single points in four functionals, with PBE0's charges and bond orders, in the DFT code (16 atoms): 94 s on 8 vCPUs (AMD EPYC).", "PBE0-D3(BJ) relaxations and vibrations, in the DFT code, 2 runs (2 to 14 atoms): 16 to 50 s each on 4 vCPUs (AMD EPYC).", "single points in four functionals, with PBE0's charges and bond orders, in the DFT code, 2 runs (2 to 14 atoms): 14 to 85 s each on 4 vCPUs (AMD EPYC).", "CCSD(T) in a triple-zeta basis, and MP2 in a quadruple-zeta one, in the DFT code, 2 runs (14 to 16 atoms): 158 to 203 s each on 16 vCPUs (AMD EPYC).", "CCSD(T) in a triple-zeta basis, and MP2 in a quadruple-zeta one, in the DFT code (2 atoms): 9 s on 4 vCPUs (AMD EPYC).", "PBE0-D3(BJ) single points of the two unrelaxed fragments, in the DFT code (14 atoms): 25 s on 4 vCPUs (AMD EPYC)."]}